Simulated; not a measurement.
{"guest": "N", "face": "tetragonal MoSi₂(110)", "about": "N in place of Si, from the face inwards. That bears on whether it gathers at the face of a growing film of MoSi2, or is buried in it. The face was cut from the crystal with a = 3.22, c = 7.87 Å, with Mo and Si outermost.", "method": "Plane-wave PAW DFT in VASP 6.6.1, with its usual datasets at 450 eV. rev-vdW-DF2 made the structures, from the proposals of the learned potential PET-MAD. RPBE, BEEF-vdW and r²SCAN+rVV10 are single points on those, with all lengths scaled to each one's own lattice. The face is an ideal one, in a small cell with no other defect, and energies are electronic unless they say otherwise. The slab is Mo18Si36, 11.4 Å thick with its lowest 18 atoms held, in a cell of 0.54 nm² by 24.9 Å. Its k-mesh is 3×3 for structures and 5×5 for energies, which are extrapolated from a Gaussian smearing of 0.2 eV, and have a dipole correction. The slab's runs have no spin, and each state was tested for a magnet from one start in rev-vdW-DF2. Against rev-vdW-DF2's, lengths are +0.5% in RPBE, +0.0% in BEEF-vdW, -0.5% in r²SCAN+rVV10. The guest is counted from NH3 less 3/2 H2, in the gas, and the atom that it replaces from solid Si, which needn't be in equilibrium with this compound.", "search": "One Si atom was replaced in each of 3 of its planes. At each site, PET-MAD relaxed 32 starts up to 1.5 Å off the site, and DFT the lowest one or two that stayed within 2.4 Å of it and left the other atoms on theirs. Any structure in which whole planes of the film had slid was set aside, even if lower, since these values are for the unfaulted film. The guest may be lower between the atoms, on top of the face, or where a neighbour has filled the site, none of which is sought here, and nor is any barrier.", "known_errors": ["Our check against measurements, mostly quoted ones, had only lone atoms in pure metals, with no halogen and only two on a lattice site. It added the interstitials' zero-point energies. For the deepest H's energy against the enthalpy of solution in the bulk, in 14 cases (H), rev-vdW-DF2 was off by a mean 0.11 eV (24% of their mean size), and by 21% in the changes between them, which met our mark. The first figure is 42% in RPBE, 52% in BEEF-vdW and 23% in r²SCAN+rVV10. For the face's state against the deepest, beside the enthalpy of segregation, in 15 cases (C, S, Si and H), rev-vdW-DF2 was off by a mean 0.29 eV (23% of their mean size), and by 56% in the changes between them, which missed our mark. The first figure is 25% in RPBE, 25% in BEEF-vdW and 30% in r²SCAN+rVV10. Those on a lattice site were off by 0.70 eV (50%) and 0.75 eV (79%), against measurements that we had marked beforehand as weak.", "In random samples, the differences between a case's states and tops moved by a mean 0.01 eV (1% of their mean size) and at most 0.10 eV, in 174 cases, with two more k-points each way in rev-vdW-DF2. Lone atoms' formation energies then moved by a mean 0.01 eV (1% of their mean size) and at most 0.14 eV, in 171 cases. The Bader charges' grid wasn't tested.", "Our DFT code, a second code with its own datasets, differed on the energies between states and tops by a mean 0.02 eV (1% of their mean size) and at most 0.14 eV, in 122 cases, and in r²SCAN+rVV10 by a mean 0.02 eV (1% of their mean size) and at most 0.15 eV, in 122 cases. It didn't repeat the formation energies.", "On lattice sites, a larger slab moved those differences in rev-vdW-DF2 by a mean 0.11 eV (13% of their mean size) and at most 0.53 eV, in 18 cases, and the formation energies by a mean 0.09 eV (5% of their mean size) and at most 0.59 eV, in 20 cases.", "Between the atoms, a larger slab moved those differences in rev-vdW-DF2 by a mean 0.08 eV (4% of their mean size) and at most 0.37 eV, in 9 cases, and the formation energies by a mean 0.05 eV (4% of their mean size) and at most 0.20 eV, in 9 cases.", "With three times the starts, on the same potential, 1 of 119 states and 1 of 15 tops were new or over 0.05 eV lower."], "sites": [{"site_under_the_outermost_atoms_Å": 0.0, "the_guest_lies": "beside or over the vacancy, rather than in it", "formation_energy_eV": {"rev-vdW-DF2": 1.5, "RPBE": 1.88, "BEEF-vdW": 1.57, "r²SCAN+rVV10": 1.66, "range": "0.38 eV, 23% of their mean size", "signs": "agree"}, "energy_over_that_at_4.5_Å_eV": {"rev-vdW-DF2": -2.32, "RPBE": -2.47, "BEEF-vdW": -2.57, "r²SCAN+rVV10": -2.56, "range": "0.25 eV, 10% of their mean size", "signs": "agree"}, "in_rev-vdW-DF2": {"move_off_the_site_Å": 1.14, "height_over_the_clean_face's_outermost_atoms_Å": 0.09, "nearest_neighbours_Å": {"Si": [1.74], "Mo": [2.16, 2.17]}, "bader_charge_e": -1.65, "largest_move_of_a_film_atom_Å": 0.33, "it_and_its_neighbours_Å": "N 0.00 0.00 0.09; Si 0.85 -1.51 -0.07; Mo 1.91 0.98 -0.14; Mo -1.81 -1.17 -0.14"}}, {"site_under_the_outermost_atoms_Å": 2.3, "the_guest_lies": "beside or over the vacancy, rather than in it", "formation_energy_eV": {"rev-vdW-DF2": 3.44, "RPBE": 3.99, "BEEF-vdW": 3.81, "r²SCAN+rVV10": 3.84, "range": "0.55 eV, 15% of their mean size", "signs": "agree"}, "energy_over_that_at_4.5_Å_eV": {"rev-vdW-DF2": -0.38, "RPBE": -0.37, "BEEF-vdW": -0.33, "r²SCAN+rVV10": -0.38, "range": "0.05 eV, 14% of their mean size", "signs": "agree"}, "in_rev-vdW-DF2": {"move_off_the_site_Å": 0.9, "height_over_the_clean_face's_outermost_atoms_Å": -2.35, "nearest_neighbours_Å": {"Si": [1.9], "Mo": [1.93, 2.19, 2.32, 2.32]}, "bader_charge_e": -1.48, "largest_move_of_a_film_atom_Å": 0.36, "it_and_its_neighbours_Å": "N 0.00 0.00 -2.35; Si 0.95 -1.65 -2.38; Mo 0.15 -0.25 -0.44; Mo 0.20 -0.34 -4.50; Mo 2.18 0.79 -2.34; Mo -1.78 -1.49 -2.34"}}, {"site_under_the_outermost_atoms_Å": 4.5, "the_guest_lies": "beside or over the vacancy, rather than in it", "formation_energy_eV": {"rev-vdW-DF2": 3.82, "RPBE": 4.36, "BEEF-vdW": 4.14, "r²SCAN+rVV10": 4.22, "range": "0.54 eV, 13% of their mean size", "signs": "agree"}, "in_rev-vdW-DF2": {"move_off_the_site_Å": 0.91, "height_over_the_clean_face's_outermost_atoms_Å": -4.58, "nearest_neighbours_Å": {"Si": [1.84], "Mo": [2.22, 2.27, 2.28, 2.28]}, "bader_charge_e": -1.53, "largest_move_of_a_film_atom_Å": 0.15, "it_and_its_neighbours_Å": "N 0.00 0.00 -4.58; Si 0.92 -1.59 -4.58; Mo 0.19 -0.33 -2.38; Mo 0.19 -0.34 -6.81; Mo 2.14 0.78 -4.58; Mo -1.75 -1.47 -4.58"}}], "run_times": ["rev-vdW-DF2 single points on a crystal at several volumes in VASP, 2 runs (2 to 3 atoms): 395 to 444 s each on 16 vCPUs (AMD EPYC).", "RPBE single points on a crystal at several volumes in VASP, 2 runs (2 to 3 atoms): 23 to 72 s each on 16 vCPUs (AMD EPYC).", "BEEF-vdW single points on a crystal at several volumes in VASP, 2 runs (2 to 3 atoms): 395 to 454 s each on 16 vCPUs (AMD EPYC).", "r²SCAN+rVV10 single points on a crystal at several volumes in VASP, 2 runs (2 to 3 atoms): 367 to 568 s each on 16 vCPUs (AMD EPYC).", "a search with the learned potential PET-MAD, 4 runs (54 atoms): 34 to 72 s each on 16 vCPUs (AMD EPYC, Intel Xeon).", "rev-vdW-DF2 relaxation of a slab in VASP, with the learned potential PET-MAD choosing the steps, 6 runs (54 atoms): 353 to 904 s each on 16 vCPUs (AMD EPYC, Intel Xeon).", "rev-vdW-DF2 single point on a slab in VASP, with Bader's charges by critic2, 5 runs (54 atoms): 416 to 710 s each on 16 vCPUs (AMD EPYC, Intel Xeon).", "RPBE, BEEF-vdW and r²SCAN+rVV10 single points on a slab in VASP, 4 runs (54 atoms): 1,735 to 3,503 s each on 16 vCPUs (AMD EPYC, Intel Xeon).", "rev-vdW-DF2 test for spin in VASP, 4 runs (54 atoms): 1,380 to 5,185 s each on 16 vCPUs (AMD EPYC, Intel Xeon).", "rev-vdW-DF2 relaxation of a molecule, and its single points in four functionals, in VASP, 2 runs (2 to 4 atoms): 132 to 197 s each on 16 vCPUs (AMD EPYC, Intel Xeon)."]}